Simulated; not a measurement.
{"formula": "HfRu6P4", "space_group": "P-6m2", "property": "Mössbauer parameters", "of": {"nucleus": "99Ru"}, "method": {"name": "r²SCAN", "program": "dft", "known_error": "In our tests its isomer shifts missed 11 measured ones by 0.06 mm/s on average, of a range of 1.9."}, "notes": ["The parameters are for atoms at rest. Velocities are for the γ ray of 89.4 keV. The coupling is eQVzz, for the excited level's tabulated quadrupole moment Q of +231 mb (Stone, IAEA, INDC(NDS)-0833, 2021). A site's number counts its element's sites in the structure's order.", "The isomer shift is against Ru metal, from the density at the nucleus by a straight line that is fitted to the measured shifts of 11 sites. Four of those are complex ions, which we calculated in salts of our own choice. We haven't compared this nucleus's calculated couplings with measured ones.", "Spin–orbit coupling is left out, which can move the gradients at and beside Hf. In our tests it moved some heavy elements' by next to nothing, and Bi's in Bi₂Se₃ by over half.", "Where the asymmetry is near 1, the signs and Vzz's axis say little."], "values": {"sites": {"Ru1": {"isomer_shift_mm_per_s": -0.46, "quadrupole_coupling_mm_per_s": -0.59, "Vzz_1e21_V_per_m2": -7.58, "asymmetry": 0.97, "Vzz_axis": "at right angles to c (towards a neighbouring P)"}, "Ru2": {"isomer_shift_mm_per_s": -0.38, "quadrupole_coupling_mm_per_s": -0.4, "Vzz_1e21_V_per_m2": -5.17, "asymmetry": 0.16, "Vzz_axis": "at right angles to c"}}, "mean_isomer_shift_mm_per_s": -0.42}, "structure": {"cell": {"a": 6.847, "c": 3.688}, "sites": [["Hf", "1a", 0, 0, 0], ["Ru", "3j", 0.5339, 0.4661, 0], ["Ru", "3k", 0.195, 0.805, 0.5], ["P", "1c", "1/3", "2/3", 0], ["P", "3k", 0.8116, 0.1884, 0.5]], "relaxed_in": "r²SCAN", "starting_structure": "a calculated one, made by putting other elements into a structure from the Materials Project or the Crystallography Open Database and relaxing it with the learned potential PET-OMat"}, "ground_state": {"method": "r²SCAN", "program": "dft", "energy_above_hull_meV_per_atom": 8, "magnetic_order": "none"}, "notes_on_the_results": {"notes": ["By Löwdin's projections, Ru1's d orbitals hold 7.41 electrons, and dxy + dx²−y² − (dxz + dyz)/2 − dz² is −0.04, with z along the axis of Vzz; Ru2's d orbitals hold 7.48 electrons, and dxy + dx²−y² − (dxz + dyz)/2 − dz² is +0.01, with z along the axis of Vzz. These counts move charge from anions to cations, so they compare only between sites with like neighbours, and to about 0.03 electron. A positive imbalance makes Vzz more positive, but uneven p orbitals, which aren't counted, often outweigh it."]}, "run_times": {"this_property": ["r²SCAN single point with electric field gradients (11 atoms, 1,700 k-points): 14 s on 16 vCPUs (AMD EPYC).", "r²SCAN single point with electric field gradients (11 atoms, 896 k-points): 17 s on 4 vCPUs (AMD EPYC).", "r²SCAN single point (11 atoms, 896 k-points): 39 s on 4 vCPUs (AMD EPYC).", "Together these used 7.5 vCPU-minutes."]}}